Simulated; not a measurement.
{"series": "Ions by the loss of Cl from HfCpₙCl, in the gas", "what_changes": "the number of Cp ligands, n", "about": "These values are gathered from the members' own records, and the series may have further members that aren't given here. A pair of members is compared in the methods that have both. The methods disagree on it if two put it in opposite orders, each by more than any stated margin, and it's otherwise too close to tell if one is within that margin. Signs are counted likewise. A percentage is null where the mean size is within the margin. Agreement between methods doesn't show that they're right.", "quantities": [{"quantity": "the threshold at 0 K of dissociative attachment, with the electron on what is lost, in eV", "methods_and_checks": ["A threshold is the least energy that an electron has to bring for the parts at rest, with no barrier or resonance calculated, and a negative one means that the step gives out energy. Single points in PySCF, in a triple-zeta basis with diffuse functions (quadruple zeta for CCSD(T)), on ωB97X-D3(BJ) structures, with a shared spin–orbit shift and, unless the value is vertical, zero-point energy. A member may never have been made. Each ion has the lowest form that any start reached. Other isomers weren't searched for, and may lie lower. Thresholds of attachment aren't checked against measurements."], "members": [{"member": "e⁻ + HfCl → Hf + Cl⁻", "note": "In the reference determinant of B2GP-PLYP-D3(BJ), HfCl is a mixture of spins (⟨S²⟩ is 0.90, against 0.75 for a pure doublet), which makes B2GP-PLYP-D3(BJ) less sure. One determinant may give only part of the spin–orbit lowering of the free Hf, so thresholds that produce it may be too high.", "ωB97M-V": 1.49, "PBE0-D3(BJ)": 1.52, "r²SCAN-D4": 1.54, "B2GP-PLYP-D3(BJ)": 1.57, "CCSD(T)": 1.59}, {"member": "e⁻ + HfCpCl → HfCp + Cl⁻", "note": "The methods disagree on the spin of HfCpCl: the triplet is lower in r²SCAN-D4, by up to 0.03 eV. The relaxed HfCpCl is taken as the singlet in every method. In ωB97M-V, HfCpCl is a mixture of spins (⟨S²⟩ is 0.45, against 0.00 for a pure singlet), and no energy is corrected for that. Its own record has more doubts.", "ωB97M-V": 1.92, "PBE0-D3(BJ)": 1.95, "r²SCAN-D4": 2.01, "B2GP-PLYP-D3(BJ)": 2.01, "CCSD(T)": 1.8}, {"member": "e⁻ + HfCp2Cl → HfCp2 + Cl⁻", "note": "The singlet of HfCp2 lies too close to its triplet to be sure of its spin.", "ωB97M-V": 1.93, "PBE0-D3(BJ)": 1.85, "r²SCAN-D4": 1.85, "B2GP-PLYP-D3(BJ)": 1.99}], "agreement": {"margin": 0.05, "all methods": {"on_each_member's_sign": {"agree": 3, "disagree": 0}, "on_each_pair's_order": {"agree": 2, "disagree": 0, "too_close_to_tell": 1}}, "PBE0-D3(BJ) against ωB97M-V": {"on_each_member's_sign": {"agree": 3, "disagree": 0}, "on_each_pair's_order": {"agree": 2, "disagree": 0, "too_close_to_tell": 1}, "mean_difference": -0.00667, "mean_absolute_difference_as_percent_of_the_mean_size": 2.6, "mean_absolute_difference_in_changes_between_members_as_percent_of_their_mean_size": 25.0}, "r²SCAN-D4 against ωB97M-V": {"on_each_member's_sign": {"agree": 3, "disagree": 0}, "on_each_pair's_order": {"agree": 2, "disagree": 0, "too_close_to_tell": 1}, "mean_difference": 0.02, "mean_absolute_difference_as_percent_of_the_mean_size": 4.1, "mean_absolute_difference_in_changes_between_members_as_percent_of_their_mean_size": 38.6}, "B2GP-PLYP-D3(BJ) against ωB97M-V": {"on_each_member's_sign": {"agree": 3, "disagree": 0}, "on_each_pair's_order": {"agree": 2, "disagree": 0, "too_close_to_tell": 1}, "mean_difference": 0.0767, "mean_absolute_difference_as_percent_of_the_mean_size": 4.3, "mean_absolute_difference_in_changes_between_members_as_percent_of_their_mean_size": 6.8}, "CCSD(T) against ωB97M-V": {"on_each_member's_sign": {"agree": 2, "disagree": 0}, "on_each_pair's_order": {"agree": 1, "disagree": 0}, "mean_difference": -0.01, "mean_absolute_difference_as_percent_of_the_mean_size": 6.5, "mean_absolute_difference_in_changes_between_members_as_percent_of_their_mean_size": 51.2}}}, {"quantity": "the threshold at 0 K of dissociative ionisation, in eV", "methods_and_checks": ["A threshold is the least energy that an electron has to bring for the parts at rest, with no barrier or resonance calculated, and a negative one means that the step gives out energy. Single points in PySCF, in a triple-zeta basis with diffuse functions (quadruple zeta for CCSD(T)), on ωB97X-D3(BJ) structures, with a shared spin–orbit shift and, unless the value is vertical, zero-point energy. A member may never have been made. Each ion has the lowest form that any start reached. Other isomers weren't searched for, and may lie lower. The check that follows covers only the members that are marked as within it. On 16 measured thresholds of dissociative ionisation (of halomethanes, three hydrides and three carbonyls), ωB97M-V is off by a mean of 0.25 eV (2.1%), which passes the limit of 3% that was set beforehand, as do its trends."], "members": [{"member": "e⁻ + HfCl → Hf⁺ + Cl + 2 e⁻", "note": "The spin–orbit shift, which is only rough for a transition metal's ions, is 0.19 eV for this value. In the reference determinant of B2GP-PLYP-D3(BJ), HfCl is a mixture of spins (⟨S²⟩ is 0.90, against 0.75 for a pure doublet), which makes B2GP-PLYP-D3(BJ) less sure. Its own record has more doubts.", "ωB97M-V": 11.53, "PBE0-D3(BJ)": 11.62, "r²SCAN-D4": 11.66, "B2GP-PLYP-D3(BJ)": 11.58, "CCSD(T)": 11.55}, {"member": "e⁻ + HfCpCl → HfCp⁺ + Cl + 2 e⁻", "note": "The methods disagree on the spin of HfCpCl: the triplet is lower in r²SCAN-D4, by up to 0.03 eV. The relaxed HfCpCl is taken as the singlet in every method. The methods disagree on the spin of HfCp⁺: the triplet is lower in PBE0-D3(BJ) and r²SCAN-D4, by up to 0.08 eV. The relaxed HfCp⁺ is taken as the singlet in every method. Its own record has more doubts.", "ωB97M-V": 11.48, "PBE0-D3(BJ)": 11.37, "r²SCAN-D4": 11.48, "B2GP-PLYP-D3(BJ)": 11.45, "CCSD(T)": 11.48}, {"member": "e⁻ + HfCp2Cl → HfCp2⁺ + Cl + 2 e⁻", "ωB97M-V": 10.74, "PBE0-D3(BJ)": 10.67, "r²SCAN-D4": 10.81, "B2GP-PLYP-D3(BJ)": 10.79}], "agreement": {"margin": 0.05, "all methods": {"on_each_member's_sign": {"agree": 3, "disagree": 0}, "on_each_pair's_order": {"agree": 2, "disagree": 0, "too_close_to_tell": 1}}, "PBE0-D3(BJ) against ωB97M-V": {"on_each_member's_sign": {"agree": 3, "disagree": 0}, "on_each_pair's_order": {"agree": 2, "disagree": 0, "too_close_to_tell": 1}, "mean_difference": -0.03, "mean_absolute_difference_as_percent_of_the_mean_size": 0.8, "mean_absolute_difference_in_changes_between_members_as_percent_of_their_mean_size": 25.3}, "r²SCAN-D4 against ωB97M-V": {"on_each_member's_sign": {"agree": 3, "disagree": 0}, "on_each_pair's_order": {"agree": 2, "disagree": 0, "too_close_to_tell": 1}, "mean_difference": 0.0667, "mean_absolute_difference_as_percent_of_the_mean_size": 0.6, "mean_absolute_difference_in_changes_between_members_as_percent_of_their_mean_size": 16.5}, "B2GP-PLYP-D3(BJ) against ωB97M-V": {"on_each_member's_sign": {"agree": 3, "disagree": 0}, "on_each_pair's_order": {"agree": 2, "disagree": 0, "too_close_to_tell": 1}, "mean_difference": 0.0233, "mean_absolute_difference_as_percent_of_the_mean_size": 0.4, "mean_absolute_difference_in_changes_between_members_as_percent_of_their_mean_size": 10.1}, "CCSD(T) against ωB97M-V": {"on_each_member's_sign": {"agree": 2, "disagree": 0}, "on_each_pair's_order": {"agree": 0, "disagree": 0, "too_close_to_tell": 1}, "mean_difference": 0.01, "mean_absolute_difference_as_percent_of_the_mean_size": 0.1, "mean_absolute_difference_in_changes_between_members_as_percent_of_their_mean_size": null}}}, {"quantity": "the threshold at 0 K of dissociative attachment, with the electron on what remains, in eV", "methods_and_checks": ["A threshold is the least energy that an electron has to bring for the parts at rest, with no barrier or resonance calculated, and a negative one means that the step gives out energy. Single points in PySCF, in a triple-zeta basis with diffuse functions (quadruple zeta for CCSD(T)), on ωB97X-D3(BJ) structures, with a shared spin–orbit shift and, unless the value is vertical, zero-point energy. A member may never have been made. Each ion has the lowest form that any start reached. Other isomers weren't searched for, and may lie lower. Thresholds of attachment aren't checked against measurements."], "members": [{"member": "e⁻ + HfCpCl → HfCp⁻ + Cl", "note": "The methods disagree on the spin of HfCpCl: the triplet is lower in r²SCAN-D4, by up to 0.03 eV. The relaxed HfCpCl is taken as the singlet in every method. In ωB97M-V, HfCpCl is a mixture of spins (⟨S²⟩ is 0.45, against 0.00 for a pure singlet), and no energy is corrected for that. Its own record has more doubts.", "ωB97M-V": 5.28, "PBE0-D3(BJ)": 4.98, "r²SCAN-D4": 5.04, "B2GP-PLYP-D3(BJ)": 5.23, "CCSD(T)": 4.93}, {"member": "e⁻ + HfCp2Cl → HfCp2⁻ + Cl", "ωB97M-V": 5.42, "PBE0-D3(BJ)": 5.07, "r²SCAN-D4": 5.05, "B2GP-PLYP-D3(BJ)": 5.31}], "agreement": {"margin": 0.05, "all methods": {"on_each_member's_sign": {"agree": 2, "disagree": 0}, "on_each_pair's_order": {"agree": 0, "disagree": 0, "too_close_to_tell": 1}}, "PBE0-D3(BJ) against ωB97M-V": {"on_each_member's_sign": {"agree": 2, "disagree": 0}, "on_each_pair's_order": {"agree": 1, "disagree": 0}, "mean_difference": -0.325, "mean_absolute_difference_as_percent_of_the_mean_size": 6.1, "mean_absolute_difference_in_changes_between_members_as_percent_of_their_mean_size": 35.7}, "r²SCAN-D4 against ωB97M-V": {"on_each_member's_sign": {"agree": 2, "disagree": 0}, "on_each_pair's_order": {"agree": 0, "disagree": 0, "too_close_to_tell": 1}, "mean_difference": -0.305, "mean_absolute_difference_as_percent_of_the_mean_size": 5.7, "mean_absolute_difference_in_changes_between_members_as_percent_of_their_mean_size": 92.9}, "B2GP-PLYP-D3(BJ) against ωB97M-V": {"on_each_member's_sign": {"agree": 2, "disagree": 0}, "on_each_pair's_order": {"agree": 1, "disagree": 0}, "mean_difference": -0.08, "mean_absolute_difference_as_percent_of_the_mean_size": 1.5, "mean_absolute_difference_in_changes_between_members_as_percent_of_their_mean_size": 42.9}}}]}